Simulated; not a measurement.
{"formula": "Mn2VBr6", "space_group": "C2/m", "property": "Bader charges", "method": {"name": "r²SCAN+U+rVV10 (U = 1.7 eV on Mn and 1 eV on V), with Bader's analysis of the density", "program": "our DFT code", "known_error": "In our tests on over 100 crystals, our DFT code's and VASP's mean charges of an element differed by 0.01 e in the median, and by about 0.3 e at most, in perchlorates, where our DFT code's match a calculation with all the electrons."}, "notes": ["A Bader charge is not an oxidation state: in a salt it's usually smaller, and in an alloy it also counts how the atoms share the space.", "Our own script averages the atoms' charges, and gives any maximum of the density on a bond between two like atoms of a non-metal or metalloid to those atoms.", "The remaining notes are on the crystal's structure and ground state.", "In our tests on five chlorides and bromides, the gap in r²SCAN with a U was up to 1.5 eV too narrow.", "r²SCAN+U+rVV10 can choose the wrong magnetic order, or give one to a crystal that really has none."], "structure": {"cell": {"a": 16.67, "b": 3.842, "c": 7.657, "beta": 103.36}, "sites": [["Mn", "4i", 0.3343, 0, 0.6692], ["V", "2a", 0, 0, 0], ["Br", "4i", 0.1635, 0, 0.0841], ["Br", "4i", 0.1677, 0, 0.5782], ["Br", "4i", 0.4998, 0, 0.7603]], "relaxed_in": "r²SCAN+U+rVV10 (U = 1.7 eV on Mn and 1 eV on V)", "starting_structure": "a calculated one from the Alexandria database"}, "values": {"mean_charges_e": {"Mn": 1.35, "V": 1.35, "Br": -0.67}, "mean_basin_volumes_Å3": {"Mn": 12.1, "V": 12.2, "Br": 33.6}}, "ground_state": {"method": "r²SCAN+U+rVV10", "program": "our DFT code", "energy_above_hull_meV_per_atom": 0, "magnetic_order": "antiferromagnetic"}, "notes_on_the_results": {"notes": ["The remaining notes are on the crystal's structure and ground state.", "In rougher runs, whose k-points may differ, another magnetic order lies only 1.9 meV per Mn or V atom above the one that is given, and has a gap in r²SCAN+U+rVV10 that is about 0.4 eV wider."]}, "run_times": {"this_property": ["Our DFT code, r²SCAN+U+rVV10 single point with Bader charges (18 atoms, 80 k-points, spin-polarised): 69 s on 16 vCPUs (Intel Xeon)."]}}